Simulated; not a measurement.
{"formula": "Gd2RuO6", "space_group": "C2/c", "property": "refractive index and optical absorption", "method": {"name": "r²SCAN by independent particles, moved to HSE06's gap, without excitons, local fields, phonons or spin–orbit coupling", "program": "dft", "known_error": "We have no test on magnets, and in our tests on 54 other crystals with direct gaps over 1.2 eV, it missed the refractive index measured below the gap by 3% on average."}, "notes": ["The onsets share the error of HSE06's gap. In our one test on a magnet of a 4d or 5d metal HSE06's gap was about 2 eV wider than the measured one, and in 44 magnetic insulators of 3d metals it missed by 0.7 eV on average.", "The remaining notes are on the crystal's structure and ground state.", "r²SCAN can choose the wrong magnetic order, or give one to a crystal that really has none."], "caution": "Some of these results are doubtful; see the notes after them.", "values": {"refractive_index_at_long_wavelengths": 2.34, "electronic_permittivity": 5.5, "refractive_index_at_589_nm": 2.54, "refractive_index_at_589_nm_by_polarisation": {"at 6° from b": 2.44, "at 11° from c": 2.53, "at 28° from a": 2.64}, "birefringence_at_long_wavelengths": 0.142, "birefringence_at_589_nm": 0.198, "abbe_number": null, "onset_of_direct_absorption_at_1_per_μm_eV": 2.35, "onset_above_band_gap_eV": 0.14, "onset_of_direct_absorption_at_10_per_μm_eV": 2.66, "direct_absorption_at_589_nm_per_μm": 0, "efficiency_of_an_ideal_solar_cell_0.5_μm_thick_by_direct_absorption_percent": 15.3}, "structure": {"cell": {"a": 16.333, "b": 11.218, "c": 5.443, "beta": 108.43}, "sites": [["Gd", "4e", 0, 0.1074, 0.25], ["Gd", "4e", 0, 0.6333, 0.25], ["Gd", "8f", 0.176, 0.1099, 0.8749], ["Ru", "8f", 0.1506, 0.3523, 0.45], ["O", "8f", 0.0738, 0.2362, 0.5872], ["O", "8f", 0.0782, 0.4646, 0.4865], ["O", "8f", 0.0929, 0.0184, 0.0716], ["O", "8f", 0.1066, 0.2797, 0.1425], ["O", "8f", 0.2298, 0.2964, 0.7378], ["O", "8f", 0.2313, 0.4476, 0.3702]], "relaxed_in": "r²SCAN", "starting_structure": "a guess, made by putting other elements into another crystal's structure, and relaxing or resizing it with learned potentials"}, "ground_state": {"method": "r²SCAN", "program": "dft", "energy_above_hull_meV_per_atom": 15, "magnetic_order": "antiferromagnetic", "kind_of_order_is_decided_in_this_method": false}, "notes_on_the_results": {"notes": ["Every transition is moved up by 1.23 eV, which makes the least direct gap 2.22 eV, as in HSE06. That is also its band gap, to within 0.02 eV.", "The transition across r²SCAN's least direct gap is forbidden or nearly so: its Kane energy 2|p|²/m is under 0.01 eV. The first transition at that point whose mean Kane energy is 1 eV or more lies 3.02 eV higher.", "Some polarisation reaches 1 per μm at 2.23 eV, and at 2.47 eV all of them do, a spread of 0.24 eV. The first polarisation lies at 39° from b and the last at 43° from c, 57° apart. In between, the strongest absorption falls back to 0.74 per μm, at 2.30 eV.", "Up to 9 eV, the mean ε₂, smoothed, has peaks of 1.4 at 2.7 eV, 4.1 at 3.6 eV and 4.7 at 7.5 eV.", "The mean index rises by 0.3214 from 656 to 486 nm, for an Abbe number of 4.8, which doesn't count, since the crystal absorbs at or near those wavelengths.", "Sunlight (AM1.5G) offers 10.4 mA/cm² above the band gap of 2.22 eV, of which a film 500 nm thick on a mirror, with no reflection at its front, absorbs 8.7. With only the radiative loss of a perfect absorber with that gap, a film's efficiency would be 15.3%. That is as uncertain as the absorption near the edge.", "The shift exceeds the gap that it corrects, so the strength of the absorption near the edge is uncertain. Where that absorption is strong, the index is uncertain too, even at long wavelengths. In a magnet one shift for all transitions is crude, and those within an ion's own shell, which colour many such crystals, are missing. r²SCAN misplaces the f levels of Gd, so the transitions from or to them are unreliable.", "The remaining notes are on the crystal's structure and ground state.", "The magnetic order is undecided, since the lowest states are too close to rank with confidence.", "Without a U, the gap in r²SCAN of a compound with moments on an open d shell can be several times too narrow.", "The ground state leaves out spin–orbit coupling, which is strong on Ru, and can change or remove the moments, and with them the order and any gap."]}, "run_times": {"this_property": ["HSE06 single point with band energies (72 atoms, 6 k-points, bands at 3 k-points, spin-polarised): 89 s on 32 vCPUs (AMD EPYC).", "r²SCAN single point with independent-particle optics (72 atoms, 48 k-points, 438 empty bands, spin-polarised): 87 min on 32 vCPUs (AMD EPYC).", "r²SCAN single point with independent-particle optics (72 atoms, 48 k-points, 1 k-point for the optics, 322 empty bands, spin-polarised): 11 min on 16 vCPUs (AMD EPYC).", "Together these used 50 vCPU-hours."]}}